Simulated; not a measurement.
{"formula": "CsMnPaSe3", "space_group": "Cmcm", "property": "magnetic ground state among collinear orders", "method": {"name": "r²SCAN+rVV10", "program": "dft", "known_error": "On compounds of Ce, Yb and the actinides in our tests, it told rightly whether a magnet has a net moment or is an antiferromagnet in 29 of 41, and gave moments to 30 of 43 that have no magnetic order. Its competing phases and elements may have used any of our builds. Put on one zero, their energies agreed within 0.13 meV per atom in nine of ten, but about one magnetic run in fifty ended in another state."}, "notes": ["The moments are spins alone, and a site's is that within a sphere whose radius is about 0.4 of its atom's shortest bond.", "A label such as Se1 counts that element's sites, in the structure's order.", "The values with spin–orbit coupling rest on a further run, with no atom moved and the spins started along c. All the others leave it out.", "Few compounds of Pa have been made, so a missing competing phase is likelier than usual.", "A partly filled 5f shell has several states in r²SCAN, and a calculation can end in one that is up to 0.1 eV per atom above the lowest, with another gap and another ranking of the magnetic orders.", "The moments on protactinium are the spins alone, without the orbital moment, which opposes the spin and is usually as large or larger. The real moments on protactinium, and their order, may be quite different, or they may vanish.", "r²SCAN+rVV10 can give a metal moments that are too large, or that the real one lacks, and can choose the wrong order."], "caution": "Some of these results are doubtful; see the notes after them.", "structure": {"cell": {"a": 4.222, "b": 15.73, "c": 10.875}, "sites": [["Cs", "4c", 0, 0.2609, 0.25], ["Mn", "4c", 0, 0.535, 0.25], ["Pa", "4a", 0, 0, 0], ["Se", "4c", 0, 0.9453, 0.25], ["Se", "8f", 0, 0.3792, 0.5558]], "relaxed_in": "r²SCAN+rVV10", "starting_structure": "a calculated one from the Alexandria database"}, "values": {"magnetic_order": "ferrimagnetic", "kind_of_order_is_decided_in_this_method": false, "net_moment_μB_per_formula_unit": 3.0, "magnetisation_T": 0.19, "site_moments_μB": {"Mn": 3.86, "Pa": -1.05, "Se1": 0.05, "Se2": 0.03}, "spin_polarisation_at_fermi_level_percent": -100, "whole_band_gap_of_the_insulating_spin_eV": 2.11, "with_spin_orbit": {"sizes_of_spin_moments_μB": {"Mn": 3.84, "Pa": 0.94}, "net_spin_moment_μB_per_formula_unit": 3.07}, "without_it_on_the_same_k_points": {"sizes_of_spin_moments_μB": {"Mn": 3.86, "Pa": 1.05}, "net_spin_moment_μB_per_formula_unit": 3.0}, "list_of_orders": [{"order": "parallel spins on Mn with Pa opposed", "energy_meV_per_magnetic_atom": 0}, {"order": "spins opposed in none of the Mn–Mn pairs at 4.22 Å, none at 5.55 Å and all at 8.14 Å", "energy_meV_per_magnetic_atom": 0.0}, {"order": "spins opposed in none of the Mn–Mn pairs at 4.22 Å, half at 5.55 Å and none at 8.14 Å", "energy_meV_per_magnetic_atom": 40}, {"order": "spins opposed in none of the Mn–Mn pairs at 4.22 Å, half at 5.55 Å and all at 8.14 Å", "energy_meV_per_magnetic_atom": 40}, {"order": "spins opposed in all of the Mn–Mn pairs at 4.22 Å, half at 5.55 Å and half at 8.14 Å", "energy_meV_per_magnetic_atom": 102}]}, "ground_state": {"method": "r²SCAN+rVV10", "program": "dft", "energy_above_hull_meV_per_atom": 6}, "notes_on_the_results": {"notes": ["By their coarse meshes of k-points, the list's energies can be several meV off.", "The polarisation is averaged over about 0.1 eV, and is negative since it favours the minority spin.", "The magnetic order is undecided, since the lowest states are too close to rank with confidence. One of them has opposed spins and no net moment, and the values are for another. Spins are opposed in all of the Mn–Pa pairs at 3.49 Å and in none of the Mn–Mn pairs at 4.22 Å. The pairs that Se bridges at over 140° are Pa–Se–Pa at 5.44 Å (145°), all parallel.", "This is the lowest state found from nine collinear starts. The list's distances and energies, per Mn or Pa atom, are from rougher runs with fewer k-points, on the structure relaxed from parallel spins. With the full k-points, and relaxed only where that promised a gain, the best other state lies within 0.1 meV per Mn or Pa atom of it. The list leaves out further states, from +88 up.", "It is a half-metal, with its gap in the majority spin. r²SCAN puts the filled 5f levels of protactinium too high and the empty ones too low, which can close a gap, and then makes its magnetic order and spin polarisation unreliable.", "The ground state's bands, in r²SCAN+rVV10, touch or overlap only slightly, and that functional can close a real gap."]}}